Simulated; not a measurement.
{"formula": "SrCaMnS3", "space_group": "Pnma", "property": "Bader charges", "method": {"name": "r²SCAN, with Bader's analysis of the density", "program": "our DFT code", "known_error": "In our tests on over 100 crystals, our DFT code's and VASP's mean charges of an element differed by 0.01 e in the median, and by about 0.3 e at most, in perchlorates, where our DFT code's match a calculation with all the electrons."}, "notes": ["Sites are numbered by element in the order of the structure's list, and are given only where an element's atoms differ by 0.05 e or more.", "A Bader charge is not an oxidation state: in a salt it's usually smaller, and in an alloy it also counts how the atoms share the space.", "Our own script averages the atoms' charges, and gives any maximum of the density on a bond between two like atoms of a non-metal or metalloid to those atoms.", "The remaining notes are on the crystal's structure and ground state.", "r²SCAN can choose the wrong magnetic order, or give one to a crystal that really has none."], "caution": "The crystal's structure or ground state is in some doubt; see the notes after the results.", "values": {"mean_charges_e": {"Sr": 1.53, "Ca": 1.54, "Mn": 1.14, "S": -1.4}, "charges_of_unlike_sites_e": {"S1": -1.36, "S2": -1.43, "S3": -1.42}, "mean_basin_volumes_Å3": {"Sr": 18.3, "Ca": 14.1, "Mn": 12.8, "S": 30.4}}, "structure": {"cell": {"a": 8.466, "b": 4.063, "c": 15.875}, "sites": [["Sr", "4c", 0.0884, 0.25, 0.2125], ["Ca", "4c", 0.2311, 0.25, 0.9547], ["Mn", "4c", 0.1104, 0.25, 0.6263], ["S", "4c", 0.0272, 0.25, 0.4039], ["S", "4c", 0.1732, 0.25, 0.7747], ["S", "4c", 0.3668, 0.25, 0.5645]], "relaxed_in": "r²SCAN", "starting_structure": "a calculated one from the Open Quantum Materials Database"}, "ground_state": {"method": "r²SCAN", "program": "our DFT code", "energy_above_hull_meV_per_atom": 63, "magnetic_order": "antiferromagnetic"}, "notes_on_the_results": {"notes": ["The remaining notes are on the crystal's structure and ground state.", "Without a U, the gap in r²SCAN of a compound with moments on an open d shell can be several times too narrow."]}, "run_times": {"this_property": ["Our DFT code, r²SCAN single point with Bader charges (48 atoms, 48 k-points, spin-polarised): 4.9 min on 16 vCPUs (Intel Xeon)."]}}